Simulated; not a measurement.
{"formula": "La4HfN5", "space_group": "I4", "property": "surface energy and work function", "of": {"face": "(1 3 0)", "termination": "N, with La4HfN3 at 0.28 Å beneath it as cut"}, "method": {"name": "r²SCAN on a slab", "program": "dft", "known_error": "In our r²SCAN tests, work functions were 0.2 eV too low on average and up to 0.7 (37 faces of 16 crystals), and five elements' mean surface energies within 21% of measurement; compounds' are untested."}, "notes": ["The surface stress is rough: in our test on one face of a metal, it went from 0.8 to 1.9 N/m with the mesh and the thickness.", "The cut breaks 17.8 La–La (3.60 to 3.70 Å), 11.9 La–Hf (3.53 to 3.84 Å), 11.9 La–N (2.50 to 2.87 Å) and 3.0 Hf–N (2.28 Å) bonds per nm², for the two new faces together.", "The slab is bare and stoichiometric. A learned potential (PET-OMat) chose its cut and starting positions, from which r²SCAN relaxed it. A reconstruction may have been missed, and no other thickness was tried.", "The values leave out spin–orbit coupling."], "caution": "Some of these results are doubtful; see the notes after them.", "values": {"surface_energy_J_per_m2": 0.75, "work_function_eV": 1.5, "tensile_surface_stress_averaged_over_directions_N_per_m": 1.6, "outer_atoms_move_out_from_slab_middle_A": {"N": -0.33}}, "structure": {"cell": {"a": 8.048, "c": 5.293}, "sites": [["La", "8c", 0.1065, 0.2997, 0], ["Hf", "2a", 0, 0, 0.459], ["N", "2a", 0, 0, 0.0735], ["N", "8c", 0.0899, 0.267, 0.5024]], "relaxed_in": "r²SCAN", "starting_structure": "a calculated one from the Alexandria database", "slab": {"atoms": 50, "thickness_A": 12.7, "surface_cell": {"a": 5.29, "b": 13.0, "gamma": 78.3}}}, "ground_state": {"method": "r²SCAN", "program": "dft", "energy_above_hull_meV_per_atom": 25, "magnetic_order": "none"}, "notes_on_the_results": {"notes": ["Those differ slightly, which adds to the error of any difference between the runs, and can by itself fail a check."]}, "run_times": {"this_property": ["The learned potential PET-OMat, first guess at the structure, which DFT may not use (10 atoms): 10 s on 4 vCPUs (Intel Xeon).", "The learned potential PET-OMat, screening and relaxations of candidate slabs, 3 runs (at most 112 atoms): from 60 s (1 face) to 4.4 min (14 faces) on 16 vCPUs, summing to 6.8 min.", "r²SCAN relaxation in a fixed cell, 2 runs (cell with vacuum): 1.9 min (50 atoms, 21 k-points, 7 steps) and 3.0 min (30 atoms, 36 k-points, 8 steps) on 16 vCPUs.", "r²SCAN single point, 5 runs: from 37 s (10 atoms, 1,215 k-points) to 6.3 min (50 atoms, 55 k-points, cell with vacuum) on 16 vCPUs, summing to 13 min.", "r²SCAN relaxation in a fixed cell (30 atoms, 42 k-points, cell with vacuum, 7 steps): 15 min on 16 vCPUs (Intel Xeon).", "r²SCAN single point (30 atoms, 99 k-points, cell with vacuum): 4.4 min on 16 vCPUs (Intel Xeon).", "Together these used 12 vCPU-hours.", "These runs were for 3 cuts of its faces together."]}}